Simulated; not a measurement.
{"title": "Selective deposition: HfCl₄ [hafnium tetrachloride] on a layer of the inhibitor Hthd [2,2,6,6-tetramethyl-3,5-heptanedione (enol)] on bare Ru(0001)", "layer": {"each_molecule_binds_by": "Hthd → C₁₁H₁₉O₂* + ½ H₂", "molecules_in_the_full_cell": 3, "molecules_per_nm2": 1.9, "note": "The layer is taken as given here, whether or not it would form and last at a process's temperature."}, "notation": "A star marks what is bound to the surface, and an inhibitor's group is written as its formula in square brackets.", "series": [{"series": "Selective deposition: HfCl₄ [hafnium tetrachloride] on a layer of Hthd [2,2,6,6-tetramethyl-3,5-heptanedione (enol)] on each surface", "what_changes": "the surface"}, {"series": "Selective deposition: each precursor on a layer of Hthd [2,2,6,6-tetramethyl-3,5-heptanedione (enol)] on bare Ru(0001)", "what_changes": "the precursor"}, {"series": "Selective deposition: HfCl₄ [hafnium tetrachloride] on a layer of each inhibitor on bare Ru(0001)", "what_changes": "the inhibitor"}], "method": {"slab": "The slab was cut from the bulk crystal, with 4 atomic layers. The lowest 2 are held at the bulk's places. Its pattern was then repeated in a wider cell. Learned potentials proposed the layer's packing. For this record DFT relaxed all but the 50 held atoms of the slab's 196 (Ru₁₀₀C₃₃H₅₇O₆), in a periodic cell of 13.49 by 13.49 Å at 120° (1.57 nm²) that is 30 Å high. Those atoms and that height are the full layer's.", "dft": "Plane-wave PAW DFT, with a cutoff of 540 eV (around which the plane waves fade out), a 2×2 mesh of k-points shifted from Γ by 0.5 and 0.5 of a step, Gaussian smearing of 0.2 eV and a dipole correction. Each gas is one molecule in a box, at the same cutoff. Structures were converged on r²SCAN+rVV10's own forces, to 0.05 eV/Å, or at worst 0.1, unless a doubt says otherwise, by our optimiser, in which a learned potential only chooses the next point. Each energy is then a single point with a search for lower electronic states, magnetic ones included. The values in optB88-vdW and rev-vdW-DF2 are such single points on r²SCAN+rVV10's structures, and not those methods' own minima or saddles.", "search": "The structures were proposed by the potential PET-MAD (PET-MAD-S 1.6, learned from r²SCAN without spin), with D3(BJ) added. For binding, the whole precursor was dropped on the layer from up to 32 starts, and the lowest were briefly annealed with the layer. A reaction's own start counts as bound too, unless the potential's way in to it has a hump that would hinder it. A lower start behind such a hump is noted, or listed as a reaction if it binds by over 1.8 eV. Each search's energies count from the lowest, in DFT, of a few forms of the layer alone, among them any lower one that it had itself made. These reactions were searched, unless a note says otherwise: the sort that is fastest on the clean face and up to two others, at the roomiest places that the layer leaves, and the likeliest of a few sorts of attack on the inhibitor. For each, the precursor was lowered into the layer from up to 32 starts, held with its bonds half made, and annealed. The lowest structures were climbed to saddles, or scanned along those bonds. Where the top was low, the precursor was also drawn back out by stages, to look for a higher point on its way in. DFT then converged the best path's top and its products, but didn't follow the path between them. A saddle has a negative curvature in DFT along the reacting bonds, and may have soft unstable motions besides. Where none was reached, the top is a structure that springs held, without the springs' energy, which can lie above or below the true saddle. Where the way in has a top too, the values are for the one whose free energy at 500 K is estimated to be higher, and each rate takes whichever is higher by its own method and temperature. A second learned potential also annealed some of the best structures, and its structure is used where DFT found that clearly lower. A lower pose or path, or another reaction altogether, may exist.", "states": "All of these are r²SCAN+rVV10's, unless a key names another method. An atom's number is its place in the cell, and a bonded neighbour is any atom within about 1.3 times the sum of the covalent radii, which at a saddle can be a mere contact. Energies count from the surface before the step, with any arriving gas far away. The dipole is the whole cell's, and is positive where its positive end is on top. The room above a site is the mean distance to the inhibitors' nearest heavy atom from points 1.5, 3 and 4.5 Å above it, each counted up to 6 Å. Positions are those of the precursor and the atoms that hold it, with the vacuum along +z.", "rates": "Rates are by transition-state theory, from each named method's energies on r²SCAN+rVV10's structures, with a value for each temperature. The spread is the range of the methods' logarithms. rev-vdW-DF2 and optB88-vdW are close kin, so their agreement shows little. Gases are ideal, with their translation, rigid rotation, symmetry number and spin. Vibrations from the clean face are r²SCAN+rVV10's harmonic ones for the same sort of state without the inhibitor, so they leave out any entropy that crowding takes. Estimated vibrations come from a rule of ours, which turns a gas's rigid motions into soft vibrations and is fitted to calculated ones, so their prefactors are only typical ones. On 919 calculated states, most of them outside that fit, it misses the free energy's thermal part by 12% on average (about 13-fold in a rate at 280 °C), and by far more with bulky ligands, so it's shifted to match a like calculated state where there is one. Every site is taken to cover 0.2 nm², to match the calculated one, to ignore its neighbours and to trap each molecule that strikes it while it's empty. Desorption follows from that by detailed balance. “At once” marks a constant over kT/h, about 10¹³ s⁻¹, where this theory fails and no spread is given. A reaction's rate is how fast an unreacted site is converted for good, if that were its only reaction. A product can fall back until its by-product leaves, or until a further step uses it up, which is assumed to take a second. Only the time that a site spends unreacted is counted, so a rate can exceed that step's. A reaction with no barrier, whose product lies below the bound molecule, is taken straight from the gas, with no wait as that molecule, so its rate is an upper limit. The rate includes the wait for a molecule, so it can't exceed the collisions, and methods that all reach that limit may still differ on the barrier. Tunnelling, other conformers and a weakly bound molecule's free gliding are left out, so the spread isn't the whole error. These are single steps on an ideal face, and not rates of growth."}, "known_errors": ["This method's transition states missed our check against measurements: r²SCAN+rVV10 put 18 of 19, mostly of small molecules on silicon and metals, lower against the gas than experiments do, and was off by 0.38 eV on average (76% of their mean size, or 3.7 decades in a rate at 250 °C), and rev-vdW-DF2 by 0.30 eV (59%). A second check judged r²SCAN+rVV10's mean errors by pass marks that we fixed beforehand. Its measurements are mostly of small molecules, and its desorptions mostly of weakly bound ones, near 200 K. The 55 free-energy barriers to desorption from metals were 22% off, mostly too high, which passes, but is no better than guessing one value for all (rev-vdW-DF2 was 30% off, mostly too low, and misses). Without Au and Ag r²SCAN+rVV10's error is 32%, which would miss. The 31 on bare oxides and graphite were 18% off, which passes (rev-vdW-DF2 was 29% off, and misses). The 20 prefactors of desorption were 1.5 decades off, mostly too high, which only just passes, but is no better than guessing one value for all. The 16 free-energy barriers to a first reaction on metals were 26% off, mostly too low, which misses (rev-vdW-DF2 was 26% off, mostly too low, and misses). The 14 free-energy barriers to a layer's decomposition on metals were 51% off, mostly too high, which misses, and is no better than guessing one value for all (rev-vdW-DF2 was 50% off, and misses). The worst was four times too high, in a perfect layer that left its fragments no free site, and 3 more layers gave no value. The 10 chances that a precursor reacts at a collision were 4.2 decades off, too high in 8, which misses, and is no better than guessing one value for all (rev-vdW-DF2 was 4.0 decades off, too high in 8, and misses). About half of those references are our estimates from the dose that saturates a face, whereas the calculation is for its best site. The 12 chances that H₂ or CH₄ reacts at a collision with a metal were 1.6 decades off, too high in 12, which passes (rev-vdW-DF2 was 1.0 decades off, too high in 10, and passes). The 43 full layers' densities were 27% off, which misses. On metals the outcome was right for 42 of 43 molecules that react on heating, and 18 of 27 that leave whole, which misses. Another 5 of its slowest cases hadn't ended. No rate was checked for a precursor of Mo, Ru or Hf, on a native oxide, or for any precursor on a layer.", "The layer is one packing in a small periodic cell, on an ideal slab, and a missing molecule repeats in every cell. A real layer has a range of gaps, and boundaries and dirt, and can spread aside to make room. A co-reactant can also change it, as by hydrolysing a silane's remaining ligands. So these numbers don't say whether a real film grows. No barrier in a layer has been checked against a measurement.", "Forty cases on layers were searched again, from another seed and with twice the effort. In r²SCAN+rVV10, 76 bound states moved by 0.06 eV on average (5% of the binding), and three were lower by 0.2 to 0.9 eV. 126 reactions' tops moved by 0.15 eV (13% of their mean distance from the gas's level): 12 were lower by 0.2 to 1.3 eV, and 14 higher by 0.2 to 1.0. So the fastest rate at 250 °C moved over a hundredfold on 17 of 75 faces. Both searches share their potentials and their rules for sites, and can miss the same path.", "Outside the rates, energies are electronic ones, extrapolated to no smearing, with no zero-point, thermal or entropy terms and no spin–orbit coupling. They hold for this slab and coverage, and the slab's size wasn't varied for this case.", "These are calculated steps on ideal slabs, and no forecast of whether or where a film grows, even where the methods agree. A rule that we built on such steps called 22 of 50 published cases of selective deposition rightly (44%), where always saying “no selectivity” gets 25."], "on_the_full_layer": {"the_layer_alone": {"room_above_the_roomiest_site_Å": 2.6, "work_function_eV": 3.29, "dipole_e_Å": 1.6}, "binding": {"value": {"quantity": "adsorption energy of the whole precursor, which is negative where it binds", "eV": {"r²SCAN+rVV10": -0.52, "optB88-vdW": -0.63, "rev-vdW-DF2": -0.41}, "agreement": "The slab's 3 methods with dispersion agree on the sign, and span 0.22 eV, or 42% of r²SCAN+rVV10's value."}, "held_by": "no bond or hydrogen bond, going by distances", "shortest_distances_Å": {"its Cl to an inhibitor's H": 2.62}, "height_of_its_Hf_above_the_undisturbed_layer's_highest_heavy_atom_Å": 1.9, "bader_charge_of_the_bound_molecule_e": 0.01}, "reactions": [{"sort": "scission of its Hf–Cl bond", "equation": "HfCl₄ → HfCl₃* + Cl*"}, {"sort": "the reaction of a pose as DFT relaxed it", "equation": "HfCl₄ → its products* (Hf–Cl parted)", "outcome": "A pose that the learned potential had reached from the gas, with springs keeping the precursor whole, reacted as DFT relaxed it. No barrier before that pose was searched for.", "doubts": ["Some of these results are doubtful; see the notes after them."], "values": [{"quantity": "reaction energy with all the products on the surface, from the layer and the gas apart", "eV": {"r²SCAN+rVV10": -2.73, "optB88-vdW": -2.81, "rev-vdW-DF2": -2.47}, "agreement": "The slab's 3 methods with dispersion agree on the sign, and span 0.34 eV, or 12% of r²SCAN+rVV10's value."}], "states": [{"state": "the products on the surface", "energy_eV": -2.73, "height_of_its_Hf_above_the_undisturbed_layer's_highest_heavy_atom_Å": -2.4, "bonded_neighbours_Å": {"Hf197": "O109 2.02, O106 2.06, Cl200 2.47, Cl201 2.57, Cl199 2.75, Ru91 2.83, Ru96 2.94, Ru92 3.34"}, "bader_charges_e": {"Hf197": 2.35}, "work_function_eV": 3.76, "dipole_e_Å": 1.19}], "notes_on_the_results": {"doubts": ["The search moved inhibitors by up to 3.2 Å across the face, and the energies include that. No barrier to those moves was calculated, so the layer may block more than this shows."]}}], "not_searched": ["No further reaction was searched, since in the learned potential the precursor reacts freely with the face itself."], "rates": {"celsius": [150, 250, 350], "gas_pressure_Pa": 10, "log10_collisions_with_a_site_per_second": [4.2, 4.1, 4.1], "the_whole_molecule": {"vibrations": "estimated", "entropy_of_adsorption_J_per_mol_K_at_250_C_and_1_bar": -164, "desorption": {"log10_prefactor_per_second_at_250_C": 16.5, "arrhenius_activation_energy_eV_at_250_C": {"r²SCAN+rVV10": 0.4, "optB88-vdW": 0.52}, "log10_rate_constant_per_second": {"r²SCAN+rVV10": [11.6, 12.6, "at once"], "rev-vdW-DF2": ["at once", "at once", "at once"], "optB88-vdW": [10.3, 11.5, 12.3]}}, "log10_share_of_sites_taken_if_it_did_not_react": {"r²SCAN+rVV10": [-7.5, -8.5, -9.1], "rev-vdW-DF2": [-8.8, -9.5, -10.0], "optB88-vdW": [-6.1, -7.4, -8.2], "spread": [2.7, 2.1, 1.8]}}, "reactions": [{"equation": "HfCl₄ → HfCl₃* + Cl*"}, {"equation": "HfCl₄ → its products* (Hf–Cl parted)", "note": "No barrier was found on the path to its product, so its rate is an upper limit.", "vibrations": "estimated", "log10_rate_per_site_per_second_if_it_were_the_only_reaction": {"r²SCAN+rVV10": [4.2, 4.1, 4.1], "rev-vdW-DF2": [4.2, 4.1, 4.1], "optB88-vdW": [4.2, 4.1, 4.1], "spread": [0.0, 0.0, 0.0]}}]}}, "on_the_layer_with_one_molecule_missing": {"the_layer_alone": {"room_above_the_roomiest_site_Å": 3.6, "work_function_eV": 3.59, "dipole_e_Å": 1.35}, "binding": {"value": {"quantity": "adsorption energy of the whole precursor, which is negative where it binds", "eV": {"r²SCAN+rVV10": -3.04, "optB88-vdW": -2.61, "rev-vdW-DF2": -2.47}, "agreement": "The slab's 3 methods with dispersion agree on the sign, and span 0.57 eV, or 19% of r²SCAN+rVV10's value."}, "held_by": "bonding of its Hf to the face's Ru and bonding of its Cl to the face's Ru", "shortest_distances_Å": {"its Cl to the face's Ru": 2.47, "its Hf to the face's Ru": 2.57}, "height_of_its_Hf_above_the_undisturbed_layer's_highest_heavy_atom_Å": -2.5, "bader_charge_of_the_bound_molecule_e": -0.4}, "reactions": [{"sort": "scission of its Hf–Cl bond", "equation": "HfCl₄ → HfCl₃* + Cl*", "outcome": "DFT converged a saddle, which in the learned potential leads from the whole precursor to the products. On the way in between the inhibitors, the potential found no hump that lay above both its own top of the reaction and a level 1.1 eV under the gas.", "values": [{"quantity": "energy of the saddle, from the layer and the gas apart", "eV": {"r²SCAN+rVV10": -2.84, "optB88-vdW": -2.5, "rev-vdW-DF2": -2.33}, "agreement": "The slab's 3 methods with dispersion agree on the sign, and span 0.51 eV, or 18% of r²SCAN+rVV10's value."}, {"quantity": "barrier, from the bound precursor to the saddle", "eV": {"r²SCAN+rVV10": 0.21, "optB88-vdW": 0.11, "rev-vdW-DF2": 0.14}, "agreement": "The slab's 3 methods with dispersion span 0.10 eV, or 48% of r²SCAN+rVV10's value."}, {"quantity": "that top less the same reaction's on the clean face, each from its own reactants apart, in its own cell and at its own best site, which needn't be the same one", "eV": {"r²SCAN+rVV10": -0.02, "optB88-vdW": -0.26, "rev-vdW-DF2": 0.0}, "agreement": "The slab's 3 methods with dispersion span 0.26 eV."}, {"quantity": "reaction energy with all the products on the surface, from the layer and the gas apart", "eV": {"r²SCAN+rVV10": -2.91, "optB88-vdW": -2.61, "rev-vdW-DF2": -2.44}, "agreement": "The slab's 3 methods with dispersion agree on the sign, and span 0.47 eV, or 16% of r²SCAN+rVV10's value."}], "states": [{"state": "the reaction's top", "energy_eV": -2.84, "lengths_Å": {"Hf165–Cl166": 3.08, "Hf165–Ru90": 2.92, "Cl166–Ru85": 2.44}, "height_of_its_Hf_above_the_undisturbed_layer's_highest_heavy_atom_Å": -2.6, "bonded_neighbours_Å": {"Ru85": "Cl166 2.44, 9 Ru at 2.57 to 2.74, Hf165 3.41", "Ru90": "Cl169 2.52, 9 Ru at 2.60 to 2.84, Hf165 2.92", "Hf165": "Cl167 2.38, Cl168 2.41, Cl169 2.43, Cl166 3.08, Ru89 2.52, Ru90 2.92, Ru94 3.17, Ru85 3.41", "Cl166": "Ru85 2.44, Ru84 2.59, Ru80 2.77, Hf165 3.08"}, "bader_charges_e": {"Ru85": 0.07, "Ru90": -0.05, "Hf165": 2.07, "Cl166": -0.57}, "work_function_eV": 3.8, "dipole_e_Å": 1.14}, {"state": "the products on the surface", "energy_eV": -2.91, "lengths_Å": {"Hf165–Cl166": 3.71, "Hf165–Ru90": 2.85, "Cl166–Ru85": 2.46}, "height_of_its_Hf_above_the_undisturbed_layer's_highest_heavy_atom_Å": -2.6, "bonded_neighbours_Å": {"Ru85": "Cl166 2.46, 9 Ru at 2.57 to 2.74", "Ru90": "Cl169 2.53, 9 Ru at 2.61 to 2.83, Hf165 2.85", "Hf165": "Cl167 2.37, Cl168 2.39, Cl169 2.43, Ru89 2.53, Ru90 2.85, Ru94 2.95", "Cl166": "Ru85 2.46, Ru80 2.48, Ru84 2.53"}, "bader_charges_e": {"Ru85": 0.08, "Ru90": -0.07, "Hf165": 2.02, "Cl166": -0.51}, "work_function_eV": 3.76, "dipole_e_Å": 1.18}], "positions_Å": {"the reaction's top": "Ru80 1.36 0.79 12.29; Ru84 2.68 3.15 12.32; Ru85 0.01 3.13 12.30; Ru90 -1.42 5.43 12.38; Ru94 0.02 7.80 12.37; Hf165 0.45 5.59 14.61; Cl166 1.19 2.62 14.37; Cl167 1.47 5.15 16.72; Cl168 0.34 7.99 14.86; Cl169 -1.94 5.31 14.84"}}], "not_searched": ["No further reaction was searched, since in the learned potential the precursor reacts freely with the face itself."], "rates": {"celsius": [150, 250, 350], "gas_pressure_Pa": 10, "log10_collisions_with_a_site_per_second": [4.2, 4.1, 4.1], "the_whole_molecule": {"vibrations": "estimated", "entropy_of_adsorption_J_per_mol_K_at_250_C_and_1_bar": -186, "desorption": {"log10_prefactor_per_second_at_250_C": 17.6, "arrhenius_activation_energy_eV_at_250_C": {"r²SCAN+rVV10": 2.98, "rev-vdW-DF2": 2.4, "optB88-vdW": 2.55}, "log10_rate_constant_per_second": {"r²SCAN+rVV10": [-17.9, -11.1, -6.5], "rev-vdW-DF2": [-11.1, -5.6, -1.9], "optB88-vdW": [-12.8, -7.0, -3.0], "spread": [6.8, 5.5, 4.6]}}, "log10_share_of_sites_taken_if_it_did_not_react": {"r²SCAN+rVV10": [0.0, 0.0, 0.0], "rev-vdW-DF2": [0.0, 0.0, 0.0], "optB88-vdW": [0.0, 0.0, 0.0], "spread": [0.0, 0.0, 0.0]}}, "reactions": [{"equation": "HfCl₄ → HfCl₃* + Cl*", "note": "By r²SCAN+rVV10 at 150 °C its product mostly falls back, so its rate rests on the assumed further step, and would be higher if that is quicker, as when its parts move apart on the metal or one of them desorbs.", "vibrations": "from the clean face and estimated", "over_its_transition_state_from_the_bound_molecule": {"log10_prefactor_per_second_at_250_C": 13.1, "arrhenius_activation_energy_eV_at_250_C": {"r²SCAN+rVV10": 0.25, "rev-vdW-DF2": 0.19, "optB88-vdW": 0.15}, "log10_rate_constant_per_second": {"r²SCAN+rVV10": [10.1, 10.7, 11.1], "rev-vdW-DF2": [10.9, 11.3, 11.6], "optB88-vdW": [11.3, 11.6, 11.9], "spread": [1.2, 0.9, 0.8]}}, "log10_reverse_rate_constant_per_second": {"r²SCAN+rVV10": [11.6, 11.8, 11.9], "rev-vdW-DF2": [11.2, 11.4, 11.6], "optB88-vdW": [11.2, 11.4, 11.6], "spread": [0.4, 0.4, 0.3]}, "log10_rate_of_first_reaching_its_product_per_site_per_second": {"r²SCAN+rVV10": [4.2, 4.1, 4.1], "rev-vdW-DF2": [4.2, 4.1, 4.1], "optB88-vdW": [4.2, 4.1, 4.1], "spread": [0.0, 0.0, 0.0]}, "log10_rate_per_site_per_second": {"r²SCAN+rVV10": [-1.5, -1.1, -0.8], "rev-vdW-DF2": [-0.2, -0.1, 0.0], "optB88-vdW": [0.1, 0.2, 0.3], "spread": [1.6, 1.3, 1.1]}}]}}, "run_times": ["annealing of the layer with the learned potential PET-MAD and D3(BJ), 2 runs (164 to 196 atoms): 402 to 523 s each on 16 vCPUs (AMD EPYC, Intel Xeon).", "search for the precursor's poses on the layer with the learned potential PET-MAD and D3(BJ), 2 runs (169 to 201 atoms): 685 to 1,061 s each on 16 vCPUs (AMD EPYC).", "search for the precursor's reaction in the layer with the learned potential PET-MAD and D3(BJ), 2 runs (169 to 201 atoms): 3,453 to 4,059 s each on 16 vCPUs (AMD EPYC).", "r²SCAN+rVV10 relaxation of a molecule in the DFT code, with the learned potential PET-MAD choosing the steps (5 atoms): 19 s on 8 vCPUs (AMD EPYC).", "r²SCAN+rVV10 single point of a molecule in the DFT code, with a search for lower electronic states (5 atoms): 35 s on 8 vCPUs (AMD EPYC).", "r²SCAN+rVV10 relaxation, with the learned potential PET-MAD choosing the steps, 11 runs (164 to 201 atoms): 136 to 1,349 s each on 16 vCPUs (AMD EPYC, Intel Xeon).", "anneals by molecular dynamics, and relaxations with a learned potential, and not DFT, 5 runs (169 to 201 atoms): 143 to 242 s each on one shared H100.", "a run of the DFT code that needed more memory, 4 runs (201 atoms): 817 to 4,015 s each on 16 vCPUs (AMD EPYC, Intel Xeon).", "r²SCAN+rVV10 single point, with a search for lower electronic states, 3 runs (201 atoms): 1,291 to 2,111 s each on 32 vCPUs (Intel Xeon).", "r²SCAN+rVV10 single point, with a search for lower electronic states, 6 runs (164 to 201 atoms): 1,673 to 5,944 s each on 16 vCPUs (AMD EPYC, Intel Xeon).", "r²SCAN+rVV10 search for a saddle in the DFT code, with the learned potential PET-MAD choosing the steps, 3 runs (169 to 201 atoms): 561 to 897 s each on 16 vCPUs (Intel Xeon).", "rev-vdW-DF2 single point, with a search for lower electronic states, 9 runs (164 to 201 atoms): 804 to 2,198 s each on 16 vCPUs (AMD EPYC, Intel Xeon).", "optB88-vdW single point, with a search for lower electronic states, 8 runs (164 to 201 atoms): 933 to 3,100 s each on 16 vCPUs (AMD EPYC, Intel Xeon).", "rev-vdW-DF2 single point of a molecule in the DFT code, with a search for lower electronic states (5 atoms): 25 s on 8 vCPUs (AMD EPYC).", "optB88-vdW single point of a molecule in the DFT code, with a search for lower electronic states (5 atoms): 25 s on 8 vCPUs (AMD EPYC).", "optB88-vdW single point, with a search for lower electronic states (201 atoms): 481 s on 32 vCPUs (AMD EPYC)."]}